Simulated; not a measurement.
{"formula": "CaMgTe2", "space_group": "R-3m", "property": "lattice thermal conductivity", "of": {"temperature_K": 600}, "method": {"name": "the phonons' Boltzmann equation with three-phonon, four-phonon and isotope scattering, and wave-like tunnelling between branches, on forces from r²SCAN+rVV10", "program": "The DFT code, phono3py 4.13 and FourPhonon 1.3, with our own scripts for the force constants", "known_error": "In our tests near 300 K, some in PBEsol, crystals that were too anharmonic for this method or had imaginary modes came out at 0.3 to 4 times the measured value."}, "notes": ["Ca and Mg are ordered here on sites with like surroundings, over which a real sample may mix them at random. The conductivity is the ordered model's. Scattering by disorder is left out, so the disordered alloy's may be several times lower, above all where it mixes unlike masses.", "Wavevectors q are in the reciprocal axes of the conventional cell.", "The values leave out spin–orbit coupling.", "The remaining notes are on the crystal's structure and ground state.", "The gap in r²SCAN+rVV10 is typically 20 to 30% too narrow, by our tests.", "With spin–orbit coupling a gap in r²SCAN+rVV10 is usually too narrow, so it needn't be nearer the real one than the gap without."], "caution": "Some of these results are doubtful; see the notes after them.", "values": {"conductivity_W_per_m_K": null}, "structure": {"cell": {"a": 4.335, "c": 21.322}, "sites": [["Ca", "3a", 0, 0, 0], ["Mg", "3b", 0, 0, 0.5], ["Te", "6c", 0, 0, 0.2436]], "relaxed_in": "r²SCAN+rVV10", "starting_structure": "a calculated one from the Alexandria database"}, "ground_state": {"method": "r²SCAN+rVV10", "program": "dft", "energy_above_hull_meV_per_atom": 34, "magnetic_order": "none"}, "notes_on_the_results": {"notes": ["The conductivity isn't settled, since in displacements as large as thermal motion's at 600 K the cubic forces are 31.9% of the harmonic ones, and we trust force constants of the lattice at rest only up to 30%. The fitted force constants give no imaginary phonon.", "Its phonons' widths are on average 9.8% of their frequencies, where we trust this perturbation theory only up to 8%. Without four-phonon scattering, whose calculated rates are unsure once they are so high, the mean width would be 6.1%. The solution itself came to 1.73 W/(m K), as a mean over directions. That and the figures below may be far off, and count as no values. In our tests, crystals that were too anharmonic mostly came out at 0.4 to 0.9 times their measured conductivities, but CuI at 4 times. The force constants were fitted to the forces in 108 randomly displaced supercells, with Born charges found by perturbation theory with r²SCAN.", "By direction, the solution came to 1.61 W/(m K) in the plane of a and b, and 1.96 along c.", "The heat capacity is 1.42 MJ/(m³ K). In displacements as large as classical thermal motion's, the cubic forces are 32% of the harmonic ones. The strongest bonds set that figure, which says little of a loosely held atom. Over all the modes, most of which carry little heat, the phonons' widths are on average 9.8% of their frequencies, and would be 6.1% without four-phonon scattering. Four-phonon collisions make 20% of the scattering of those that carry the heat.", "Half of the heat is carried by phonons below 52 cm⁻¹, and nine tenths below 102, in a spectrum that reaches 257 and whose widest gap runs from 123 to 143. Half is carried by free paths of over 10 nm, in modes that hold 2.4% of the heat capacity. Half is carried by phonons that are faster than 2.0 km/s, and half by those that live longer than 5.1 ps. These medians follow whichever modes still carry the heat, so more scattering can raise them.", "By frequency, in steps of 20 cm⁻¹ from zero, the shares of the heat are 11, 24, 27, 17, 11, 6, 0 and 0%, with 5% above 160. By branch, counted from the lowest at each wavevector, the first 6 carry 33, 22, 22, 5, 8 and 5%, and the other 6 together 5%.", "These are the 8 modes with the largest shares of the heat on this mesh of 3,249 wavevectors, each with its number of equivalent wavevectors, its frequency, speed and lifetime, and their joint share: branch 3 at q = (0, 0, 1/3), ×2, 22 cm⁻¹, 4.2 km/s, 76 ps, 4.0%; branch 2 at q = (1/19, 0, 1/3), ×6, 17 cm⁻¹, 2.3 km/s, 69 ps, 2.5%; branch 1 at q = (1/19, 1/19, 2/3), ×12, 30 cm⁻¹, 2.1 km/s, 55 ps, 2.3%; branch 3 at q = (1/19, 0, 0), ×6, 20 cm⁻¹, 4.2 km/s, 16 ps, 2.0%; branch 1 at q = (1/19, 1/19, 0), ×6, 19 cm⁻¹, 2.3 km/s, 67 ps, 2.0%; branch 1 at q = (0, 1/19, 1/3), ×6, 16 cm⁻¹, 2.3 km/s, 42 ps, 1.6%; branch 3 at q = (0, 1/19, 1/3), ×6, 30 cm⁻¹, 4.1 km/s, 12 ps, 1.4%; branch 1 at q = (2/19, 0, 1/3), ×6, 24 cm⁻¹, 2.1 km/s, 62 ps, 1.4%. The modes nearest Γ also stand for the longer waves that the mesh misses, so their shares, and those of the lowest frequencies, depend on the mesh. The four-phonon rates are sampled at random, so the lifetime and share of a mode that is scattered mostly that way can be far off.", "It would be 25% higher without four-phonon scattering, 1% higher with one isotope of each element, and the same by relaxation times, which treat every collision as resisting the flow. Tunnelling between modes gives 11% of it, or 0.18 W/(m K), which is left out of the shares of the heat above. Our own correction for the longest sound waves, which phono3py's mesh samples poorly, gives 6% of the conductivity. In grains of 100 nm, whose walls scatter every phonon, it is 1.41 W/(m K), or 82% as much. That includes 0.18 W/(m K) of tunnelling, which was calculated again with the walls' scattering added to the modes' widths. Of the heat in those grains, tunnelling aside, half is carried below 59 cm⁻¹ and nine tenths below 106, and the lowest three branches carry 72%. With tunnelling, the conductivity within such a grain is 1.36 W/(m K) along a, 1.36 along b and 1.50 along c. Tunnelling isn't calculated again for the mean values without four-phonon scattering and with one isotope of each element, but is held at 0.18 W/(m K).", "By the fitted force constants, the lowest optical mode at Γ is 83 cm⁻¹, moving the atoms mostly perpendicular to c, with 100% of its kinetic energy on Te; and the lowest mode of the waves that double the cell, at q = (0, 0, 3/2), is 51 cm⁻¹, moving the atoms mostly perpendicular to c, with 84% of its kinetic energy on Te and 16% on Ca. A mode can be low because its atoms are heavy, so these shares needn't show which atom is held most loosely.", "At 600 K its phonons are strongly damped. Heat then also shifts their frequencies, which is left out, and can change the value by a third or more.", "A separate calculation of its harmonic spectrum, by frozen waves, found no imaginary mode at its own wavevectors."]}, "run_times": {"this_property": ["Drawing of randomly displaced supercells: 1 s on 4 vCPUs (AMD EPYC).", "r²SCAN+rVV10 single point, 76 runs: from 6 s (28 atoms, 8 k-points) to 38 s (32 atoms, 18 k-points) on 16 vCPUs (Intel Xeon), summing to 18 min.", "r²SCAN+rVV10 single point, 36 runs: from 6 s (16 atoms, 2×2×2 k-mesh) to 2.1 min (20 atoms, 16 k-points) on 4 vCPUs (Intel Xeon), summing to 23 min.", "r²SCAN DFPT permittivity and Born charges with their ground state (4 atoms, 108 k-points, 256-point k-mesh for the density and further k-points of its own for the field's response): 75 s on 4 vCPUs (Intel Xeon).", "phono3py and FourPhonon, phonon Boltzmann transport with three-phonon scattering and randomly sampled four-phonon processes, after a fit of force constants to given forces (4 atoms, 3,249 three-phonon q-points): 2.5 min on 16 vCPUs (AMD EPYC).", "Together these used 7.0 vCPU-hours."]}}